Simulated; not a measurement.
{"formula": "SiC", "space_group": "F-43m", "property": "a dopant's or impurity's charge states, levels and formation energy", "of": {"defect": "Zn on Si's site"}, "series": ["Guests on Si's site in SiC (F-43m)", "Zn on Si's site in different crystals"], "results": {"r²SCAN": {"method": {"name": "r²SCAN supercell at one k-point, searched from several starting structures in PBEsol, corrected for its size, and set against HSE06's band edges, with the energies of the states that are stable or nearly so from a larger supercell of 144 atoms", "program": "VASP 6.6.1 for the supercells and the alignment of the band edges, and our DFT code for the host's permittivities, gap in HSE06 and competing phases, with our own scripts for the search, the relaxations and the size correction", "known_error": "As it's run here, against 16 measured levels of s and p elements on a site (12 in Si or Ge), this method was 0.09 eV off on average, or 7% of the gap (34% at worst), where guessing mid-gap is 31% off. That passed our mark. It gave no value for 2 more. The tests of the method as it's run here weren't blind: the calculation, and our rules for which values count, were refined after results on those cases had been seen, though nothing was fitted to them. Formation energies were checked only for 8 interstitial 3d metals in Si, and were 0.43 eV (16%) from measured ones on average, and mostly too low.", "formation_energies": "They are VASP's, all lowered by 0.03 eV, which is our DFT code's difference from it on single points at a charge of −1, each with its own elements. That is because VASP's PAW files here are lighter."}, "values": {"host_band_gap_in_HSE06_eV": 2.23, "stable_charges": [0, -1, -2], "further_charges_may_be_stable": true, "transition_levels": [{"charges": "0/-1", "above_valence_band_eV": null, "below_conduction_band_eV": null}, {"charges": "-1/-2", "above_valence_band_eV": 1.56, "below_conduction_band_eV": 0.67}], "formation_energy_with_fermi_level_at_valence_band_top_eV": {"0": null, "-1": 5.09, "-2": 6.65}, "formation_energy_with_fermi_level_in_mid_gap_eV": 3.98, "growth_for_these_energies": {"favours_the_defect": "most", "chemical_potentials_from_elements_at_0_K_eV": {"Zn": 0.0, "Si": -0.59}, "in_equilibrium_with": ["elemental C", "elemental Zn"]}, "unpaired_electrons": {"0": 2, "-1": 1, "-2": 0}}, "bader_charges": {"method": "Bader's partition of r²SCAN's density in our DFT code, on VASP's structures and spins, in units of e. They are usually much smaller than formal charges.", "by_the_cell's_charge": {"0": {"guest": 0.88, "atom_that_it_replaces": 2.89, "nearest_neighbours": [{"element": "C", "count": 4, "mean_charge": -2.49, "in_the_perfect_crystal": -2.89}]}, "−1": {"guest": 0.87, "atom_that_it_replaces": 2.89, "nearest_neighbours": [{"element": "C", "count": 4, "mean_charge": -2.62, "in_the_perfect_crystal": -2.89}]}, "−2": {"guest": 0.86, "atom_that_it_replaces": 2.89, "nearest_neighbours": [{"element": "C", "count": 4, "mean_charge": -2.73, "in_the_perfect_crystal": -2.89}]}}}, "second_code": {"method": "Our DFT code repeated the stable states in r²SCAN as single points on VASP's structures and spins, with its own PAW files and its own energies of the elements. It then searched each for a lower electronic state, with the spin free and the atoms held. The structures, the band edges, any change in a larger supercell and any hydrogen-like estimate are taken from the first calculation, so those aren't checked.", "levels_above_valence_band": {"(−1/−2)": {"VASP_eV": 1.56, "dft_eV": 1.55, "difference_as_percent_of_the_gap": -0.6}}, "formation_energy_from_the_elements_in_mid_gap": {"VASP_eV": 4.59, "dft_eV": 4.57, "difference_as_percent": -0.6}, "search_by_charge": {"0": "It found no state more than 0.05 eV lower.", "−1": "It found no state more than 0.05 eV lower.", "−2": "It found no state more than 0.05 eV lower."}}}, "HSE06": {"method": {"name": "HSE06 supercell at one k-point, with the atoms relaxed from where r²SCAN left them after a search in PBEsol, and corrected for its size, with r²SCAN's changes of energy in a larger supercell of 144 atoms", "program": "Our DFT code, after the semilocal runs in VASP 6.6.1, with our own scripts for the search, the relaxations and the size correction", "known_error": "As it's run here, against 18 measured levels of s and p elements on a site (13 in Si or Ge), this method was 0.08 eV off on average, or 9% of the gap (36% at worst), and mostly too high, where guessing mid-gap is 32% off. That passed our mark. The tests of the method as it's run here weren't blind: the calculation, and our rules for which values count, were refined after results on those cases had been seen, though nothing was fitted to them."}, "values": {"host_band_gap_eV": 2.23, "stable_charges": [1, 0, -1, -2], "transition_levels": [{"charges": "+1/0", "above_valence_band_eV": 0.27, "below_conduction_band_eV": 1.95}, {"charges": "0/-1", "above_valence_band_eV": 0.79, "below_conduction_band_eV": 1.44}, {"charges": "-1/-2", "above_valence_band_eV": 1.34, "below_conduction_band_eV": 0.89}], "capture_of_a_carrier": {"charge_before": -2, "captures": "hole", "zero_phonon_line_eV": 1.34, "relaxation_energy_eV": 0.31, "mean_phonon_energy_meV": 66, "huang_rhys_factor": 4.7, "classical_barrier_to_nonradiative_capture_eV": 0.87, "emission_peak_if_radiative_eV": 1.03, "emission_width_at_300_K_eV": 0.36}}}, "DD-RSH-CAM": {"method": {"name": "DD-RSH-CAM supercell at one k-point, with the atoms relaxed from where r²SCAN left them after a search in PBEsol, and corrected for its size, with r²SCAN's changes of energy in a larger supercell of 144 atoms", "program": "Our DFT code, after the semilocal runs in VASP 6.6.1, with our own scripts for the search, the relaxations and the size correction", "known_error": "As it's run here, against 16 measured levels of s and p elements on a site (13 in Si or Ge), this method was 0.10 eV off on average, or 10% of the gap (42% at worst), and mostly too high, where guessing mid-gap is 31% off. That passed our mark. It gave no value for 2 more. The tests of the method as it's run here weren't blind: the calculation, and our rules for which values count, were refined after results on those cases had been seen, though nothing was fitted to them."}, "values": {"host_band_gap_eV": 2.44, "stable_charges": [1, 0, -1, -2], "transition_levels": [{"charges": "+1/0", "above_valence_band_eV": 0.48, "below_conduction_band_eV": 1.96}, {"charges": "0/-1", "above_valence_band_eV": 0.97, "below_conduction_band_eV": 1.47}, {"charges": "-1/-2", "above_valence_band_eV": 1.51, "below_conduction_band_eV": 0.93}], "capture_of_a_carrier": {"charge_before": 0, "captures": "electron", "zero_phonon_line_eV": 1.47, "relaxation_energy_eV": 0.31, "mean_phonon_energy_meV": 67, "huang_rhys_factor": 4.7, "classical_barrier_to_nonradiative_capture_eV": 1.09, "emission_peak_if_radiative_eV": 1.16, "emission_width_at_300_K_eV": 0.37}}}}, "agreement": "The functionals r²SCAN, HSE06 and DD-RSH-CAM agree that this defect can turn negative (an acceptor level), but not on whether it can also turn positive (a donor level): in r²SCAN it is stable at a charge of 0, −1 and −2; in HSE06 and DD-RSH-CAM at +1, 0, −1 and −2. A level counts here however deep it is, and needn't dope the crystal. Further charges may be stable in r²SCAN. Of the levels that can be compared, (−1/−2) differs most: r²SCAN, HSE06 and DD-RSH-CAM put it 70%, 60% and 62% of the way up their gaps, and differ by 10% of the gap. Levels that aren't settled in r²SCAN are left out of this comparison, and may differ more. These results aren't independent: the hybrids start from r²SCAN's structures and spins, or from each other's, and try no other charge, and r²SCAN takes HSE06's band edges.", "formation_energy_from_the_elements_in_mid_gap": {"about": "The guest comes from its element at 0 K, and any atom that it replaces returns to its own, so no compound limits their chemical potentials. The Fermi level is in the middle of HSE06's gap, and each method has its own lowest charge there. The elements have r²SCAN's structures and magnetic orders in each method, but for weak moments and moves worth under 0.05 eV, and any change that r²SCAN found in a larger supercell is added in each. Unless it's noted otherwise, the r²SCAN and rev-vdW-DF2 values are VASP's, shifted by our DFT code's difference from it on single points in r²SCAN. The HSE06 value comes from the same code and supercells as its levels, with no dispersion forces. The rev-vdW-DF2 value comes from single points in VASP on r²SCAN's structures and spins, at each charge within 0.5 eV of the lowest in r²SCAN. HSE06's and rev-vdW-DF2's formation energies haven't been checked against measurements.", "r²SCAN": {"program": "VASP, shifted towards our DFT code", "charge": -1, "energy_eV": 4.57}, "HSE06": {"program": "our DFT code", "charge": -1, "energy_eV": 4.8, "by_charge_with_fermi_level_at_valence_band_top_eV": {"+1": 4.86, "0": 5.13, "−1": 5.92, "−2": 7.26}}, "rev-vdW-DF2": {"program": "VASP, shifted towards our DFT code", "charge": -1, "energy_eV": 4.47}, "agreement": {"on_the_sign": "they agree", "spread_eV": 0.33, "spread_as_percent_of_the_mean_size": 7}}, "explaining_quantities": {"about": "These are for the first supercell, and the charges that came out stable, except those whose energy is only an estimate. Each functional relaxes from the last one's structure, and stops once it's predicted to gain under 8 meV more (16 in r²SCAN, after its first step), so distances may be a few hundredths of an Å off its own minimum, or still the last one's. One k-point can split bonds that should be equal, by as much as 6% for a soft centre in a narrow gap, and so a splitting of that size doesn't show a real distortion. A guest's move off its site may be false too. Orbitals are Kohn–Sham ones at the supercell's one k-point, which misses the band edges, and count from that functional's own valence-band top with no correction for the cell's charge, so they aren't transition levels. The nearest atoms needn't all be bonded.", "host_band_edges_on_r²SCAN's_structure_with_the_mean_potentials_aligned": {"r²SCAN": {"valence_band_top_eV": 0.0, "conduction_band_bottom_eV": 1.72}, "HSE06": {"valence_band_top_eV": -0.49, "conduction_band_bottom_eV": 1.74}}, "host_static_permittivity_in_r²SCAN_principal_values": [9.9, 9.9, 9.9], "r²SCAN": {"moments_and_shares": "within VASP's atomic spheres", "nearest_atoms_of_the_replaced_atom_Å": {"C": [1.89, 1.89, 1.89, 1.89]}, "by_charge": {"0": {"is_settled": false, "nearest_atoms_Å": {"C": [1.99, 2.0, 2.09, 2.09]}, "guest_off_its_site_Å": 0.05, "largest_move_of_a_host_atom_Å": 0.17, "the_cell's_moment_μB": 2, "moment_on_the_guest_μB": 0.16, "highest_filled_orbital": {"eV": 0.1, "percent_on_the_guest": 20}, "lowest_empty_orbital": {"eV": 0.44, "percent_on_the_guest": 19}}, "-1": {"no_atom_moved_in_this_functional": true, "nearest_atoms_Å": {"C": [2.0, 2.0, 2.05, 2.06]}, "guest_off_its_site_Å": 0.03, "largest_move_of_a_host_atom_Å": 0.15, "the_cell's_moment_μB": 1, "moment_on_the_guest_μB": 0.08, "highest_filled_orbital": {"eV": 0.35, "percent_on_the_guest": 20}, "lowest_empty_orbital": {"eV": 0.62, "percent_on_the_guest": 17}}, "-2": {"no_atom_moved_in_this_functional": true, "nearest_atoms_Å": {"C": [2.03, 2.03, 2.03, 2.03]}, "guest_off_its_site_Å": 0.0, "largest_move_of_a_host_atom_Å": 0.14, "the_cell's_moment_μB": 0, "highest_filled_orbital": {"eV": 0.58, "percent_on_the_guest": 18}, "lowest_empty_orbital": {"eV": 2.63, "percent_on_the_guest": 3}}}}, "HSE06": {"moments_and_shares": "Hirshfeld's and Voronoi's, in our DFT code", "nearest_atoms_of_the_replaced_atom_Å": {"C": [1.89, 1.89, 1.89, 1.89]}, "by_charge": {"+1": {"nearest_atoms_Å": {"C": [2.06, 2.06, 2.07, 2.07]}, "guest_off_its_site_Å": 0.01, "largest_move_of_a_host_atom_Å": 0.18, "the_cell's_moment_μB": 3, "moment_on_the_guest_μB": 0.32, "highest_filled_orbital": {"eV": -0.16, "percent_on_the_guest": 2}, "lowest_empty_orbital": {"eV": 0.87, "percent_on_the_guest": 11}}, "0": {"nearest_atoms_Å": {"C": [1.98, 2.0, 2.11, 2.12]}, "guest_off_its_site_Å": 0.07, "largest_move_of_a_host_atom_Å": 0.19, "the_cell's_moment_μB": 2, "moment_on_the_guest_μB": 0.21, "highest_filled_orbital": {"eV": 0.11, "percent_on_the_guest": 10}, "lowest_empty_orbital": {"eV": 0.97, "percent_on_the_guest": 11}}, "-1": {"nearest_atoms_Å": {"C": [2.01, 2.01, 2.02, 2.17]}, "guest_off_its_site_Å": 0.08, "largest_move_of_a_host_atom_Å": 0.2, "the_cell's_moment_μB": 1, "moment_on_the_guest_μB": 0.1, "highest_filled_orbital": {"eV": 0.29, "percent_on_the_guest": 10}, "lowest_empty_orbital": {"eV": 1.33, "percent_on_the_guest": 10}}, "-2": {"nearest_atoms_Å": {"C": [2.04, 2.04, 2.04, 2.04]}, "guest_off_its_site_Å": 0.0, "largest_move_of_a_host_atom_Å": 0.16, "the_cell's_moment_μB": 0, "highest_filled_orbital": {"eV": 0.51, "percent_on_the_guest": 9}, "lowest_empty_orbital": {"eV": 3.15, "percent_on_the_guest": 1}}}}, "DD-RSH-CAM": {"moments_and_shares": "Hirshfeld's and Voronoi's, in our DFT code", "nearest_atoms_of_the_replaced_atom_Å": {"C": [1.89, 1.89, 1.89, 1.89]}, "by_charge": {"+1": {"nearest_atoms_Å": {"C": [2.07, 2.08, 2.09, 2.09]}, "guest_off_its_site_Å": 0.01, "largest_move_of_a_host_atom_Å": 0.2, "the_cell's_moment_μB": 3, "moment_on_the_guest_μB": 0.3, "highest_filled_orbital": {"eV": -0.18, "percent_on_the_guest": 1}, "lowest_empty_orbital": {"eV": 1.25, "percent_on_the_guest": 10}}, "0": {"nearest_atoms_Å": {"C": [1.99, 2.02, 2.13, 2.13]}, "guest_off_its_site_Å": 0.06, "largest_move_of_a_host_atom_Å": 0.21, "the_cell's_moment_μB": 2, "moment_on_the_guest_μB": 0.2, "highest_filled_orbital": {"eV": 0.15, "percent_on_the_guest": 10}, "lowest_empty_orbital": {"eV": 1.32, "percent_on_the_guest": 10}}, "-1": {"nearest_atoms_Å": {"C": [2.02, 2.02, 2.02, 2.19]}, "guest_off_its_site_Å": 0.09, "largest_move_of_a_host_atom_Å": 0.22, "the_cell's_moment_μB": 1, "moment_on_the_guest_μB": 0.09, "highest_filled_orbital": {"eV": 0.29, "percent_on_the_guest": 9}, "lowest_empty_orbital": {"eV": 1.69, "percent_on_the_guest": 9}}, "-2": {"nearest_atoms_Å": {"C": [2.05, 2.05, 2.05, 2.05]}, "guest_off_its_site_Å": 0.0, "largest_move_of_a_host_atom_Å": 0.17, "the_cell's_moment_μB": 0, "highest_filled_orbital": {"eV": 0.5, "percent_on_the_guest": 8}, "lowest_empty_orbital": {"eV": 3.38, "percent_on_the_guest": 1}}}}}, "structure": {"host": {"relaxed_in": "r²SCAN", "relaxed_by": "our DFT code", "cell": {"a": 4.357}, "sites": [["Si", "4a", 0, 0, 0], ["C", "4c", 0.25, 0.25, 0.25]], "starting_structure": "a measured one from the Crystallography Open Database"}, "defect_in_r²SCAN": {"supercell_vectors_Å": [[0.0, -4.357, 8.713], [8.713, 0.0, 4.357], [-4.357, 8.713, 0.0]], "the_16_nearest_atoms_from_the_guest_by_charge_Å": {"0, not settled": [["C", -1.17, -1.09, 1.17], ["C", 1.19, -1.09, -1.19], ["C", 1.2, 1.24, 1.18], ["C", -1.18, 1.24, -1.2], ["Si", -2.18, -2.13, 0.01], ["Si", -0.01, -2.13, 2.18], ["Si", 0.01, -2.13, -2.19], ["Si", 2.19, -2.13, -0.01], ["Si", -2.19, 0.04, -2.19], ["Si", 2.2, 0.03, 2.19], ["Si", -2.19, 0.03, 2.19], ["Si", 2.2, 0.04, -2.21], ["Si", -0.01, 2.23, 2.19], ["Si", -2.19, 2.23, 0.01], ["Si", 2.2, 2.23, -0.02], ["Si", 0.02, 2.23, -2.2]], "-1": [["C", 1.17, -1.13, -1.16], ["C", -1.16, -1.13, 1.17], ["C", -1.16, 1.23, -1.16], ["C", 1.17, 1.22, 1.17], ["Si", -2.17, -2.14, 0.03], ["Si", 0.03, -2.15, -2.17], ["Si", -2.16, 0.04, -2.16], ["Si", 2.18, -2.15, -0.02], ["Si", -0.02, -2.15, 2.18], ["Si", 2.18, 0.03, 2.17], ["Si", 2.18, 0.01, -2.17], ["Si", -2.17, 0.01, 2.18], ["Si", -2.17, 2.22, 0.0], ["Si", 0.0, 2.22, -2.18], ["Si", 0.01, 2.22, 2.18], ["Si", 2.19, 2.21, 0.0]], "-2": [["C", 1.17, 1.17, 1.17], ["C", -1.17, -1.17, 1.17], ["C", 1.17, -1.17, -1.17], ["C", -1.17, 1.17, -1.17], ["Si", -2.17, -0.02, 2.17], ["Si", 0.03, 2.17, 2.17], ["Si", 2.17, -0.03, -2.17], ["Si", 2.18, 2.17, 0.02], ["Si", 0.02, -2.18, -2.17], ["Si", -2.18, -2.17, 0.03], ["Si", -2.17, 2.18, -0.02], ["Si", -2.18, 0.02, -2.17], ["Si", 2.18, 0.02, 2.17], ["Si", -0.02, 2.17, -2.18], ["Si", 2.17, -2.18, -0.02], ["Si", -0.02, -2.17, 2.18]]}}}, "notes": {"on all the methods": ["Charges from +2 to −2 were calculated, in a supercell of 72 atoms whose images lie 9.7 Å apart. There, at one mean-value k-point, away from Γ, VASP relaxed 28 defect structures with PBEsol, and then, with r²SCAN, the best at each charge that the defect held. A relaxation stops, often at its first step in the second functional, once it is predicted to gain under 4 meV more in the first or 8 meV in the second (16 after its first step), and that gain is counted. One that runs out of steps may have up to 50 meV left. The size correction (after Kumagai and Oba) uses a static permittivity of 9.9. Of the structures in PBEsol, 12 began from random distortions, at charges of 0, −1 and −2. Where PBEsol left other forms near the best there, the lowest few were relaxed in r²SCAN too. That stage found no clearly lower state that is counted.", "Only the nearest neighbours are listed, so longer bonds may be left out.", "Every value leaves out spin–orbit coupling, which in r²SCAN hardly changes the host's gap.", "The host was relaxed with its symmetry kept. On a coarser k-mesh that both codes took, VASP's gap with the supercell's PAW files differs from our DFT code's in HSE06 by +0.004 eV (+0.2%), and in DD-RSH-CAM by +0.025 eV (+1.0%).", "DD-RSH-CAM's share of exact exchange comes from the electronic permittivity in r²SCAN, and wasn't made self-consistent. Fitted to the screening in the random-phase approximation on r²SCAN's bands, its inverse range is 1.45 Å⁻¹.", "The search can still miss a lower structure. In 91 settled defects of a random sample, twelve further random starting structures at each charge that they held lowered the least energy at some Fermi level by over 0.1 eV in 11, in r²SCAN's first supercell. The median of those falls was 0.4 eV (17% of the gap), and the largest 1.9 eV. Counting unstable charges too, 27 of 424 states fell by over 0.1 eV. This record's values include no such further random structures.", "To scale any error here, 0.1 eV is 4.5% of this crystal's gap in HSE06. The tests and other runs of ours that the methods' notes cite mostly used earlier builds of the programs."], "on r²SCAN": ["Aligned by the mean electrostatic potential, HSE06's valence-band top lies 0.49 eV below r²SCAN's, and its conduction-band bottom 0.01 eV above r²SCAN's, whose gap is 1.72 eV with the supercell's settings. Unless it is said below, a deep level stays put while those edges move, so its depth changes by that edge's shift.", "With r²SCAN, VASP also relaxed the states that are stable or nearly so in a larger supercell, of 144 atoms whose images lie 12.7 Å apart, and corrected them likewise. That changed their energies by +0.01 eV at 0, 0.00 eV at −1, +0.02 eV at −1 with the hole trapped and −0.06 eV at −2. The results include those changes, while the structures and the relaxation that follows a capture are the first cell's. Any other charge takes the change of the nearest one that was repeated without a trapped carrier. Counting from the valence-band top, the first cell alone gave (0/−1) at 1.06 eV; (−1/−2) at 1.62 eV. Not all of that is settled.", "It isn't clear whether one of its orbitals shifts with a band edge from r²SCAN to HSE06, which leaves its donor level and its acceptor level unsettled.", "At a charge of −2, it has 4 C at 2.03 Å, where Si had 4 C at 1.89 Å. At a charge of −1, with one unpaired electron and 52% of the atoms' spin on two C and one Zn, it has 4 C at 2.00 to 2.06 Å, where Si had 4 C at 1.89 Å. At a charge of 0, with two unpaired electrons and 57% of the atoms' spin on three C and one Zn, it has 4 C at 1.99 to 2.09 Å, where Si had 4 C at 1.89 Å.", "At a charge of 0 the defect can capture an electron from the conduction-band bottom, which frees 1.18 eV. Its luminescence isn't settled, since its level (0/−1) turns on whether one of its orbitals moves with a band edge, which is in doubt, so these numbers are only for information. The atoms then move, by 0.6 amu^½ Å in mass-weighted distance, and give 0.23 eV to phonons, so the emission peaks at 0.95 eV. Of that relaxation, 0.10 eV is the correction for the cell's size, mostly for the ions' polarisation beyond it. The motion and its forces are only those within the cell. By the forces that set off that motion, the phonons' mean energy is 78 meV, and so the Huang–Rhys factor is 3.0. That makes the band 0.31 eV wide at half its height in the cold, and 0.33 eV at 300 K. The two states' parabolas cross 0.99 eV up, which is the classical barrier to capture without light. Any error in HSE06's gap passes into these energies.", "These numbers aren't settled, and are only for information. With the Fermi level at the valence-band top, the formation energy came out at 5.80 eV at a charge of +2, 5.03 eV at +1 and 4.05 eV at 0. Counted from the valence-band top, the runs put the level (0/−1) at 1.04 eV.", "The chemical potentials rest on energies at 0 K in r²SCAN, by our DFT code, of the elements, the host and any competing phases, each relaxed within its symmetry and searched for lower magnetic states in small cells. Those phases were picked from lists of known and predicted crystals by earlier calculations and learned potentials' estimates, so one may have been missed. Unmeasured cells that seem to be only the host with a little of the guest weren't counted."], "on HSE06": ["Our DFT code then relaxed the perfect cell and six of the defect's structures in HSE06, on the same lattice. The perfect cell's atoms hardly moved. The valence-band top is the perfect cell's highest level, moved by HSE06's step from its k-point to the true top, and the gap of 2.2 eV is HSE06's by our DFT code.", "The study in r²SCAN doesn't give +1 as a stable charge. In the hybrid, our test of the orbitals doesn't show the last carriers there to be the band's own. They may still lie largely on the host's atoms, so that charge is less sure.", "At each structure's end our DFT code searched for a lower electronic state, with the net spin free. The atoms were held in that search, so it can miss a state that is lower only once they have moved. At a charge of +2 it found a state 0.22 eV lower, with a net moment of 2.0 μB, which isn't counted, since a carrier is in a band or a wide orbital there, which gains too much by exchange with itself in so small a cell.", "With r²SCAN, VASP also relaxed the states that are stable or nearly so in a larger supercell, of 144 atoms whose images lie 12.7 Å apart, and corrected them likewise. That changed their energies by +0.01 eV at 0, 0.00 eV at −1 and −0.06 eV at −2. HSE06 wasn't run in that cell, and its energies at those charges are given the same changes. Any other charge takes the change of the nearest one that was repeated without a trapped carrier. Where its own hole is spread and not trapped, that state takes the change of the one without it.", "As the Fermi level rises through the gap, the defect's charge goes from +1 to 0, then −1, then −2. (+1/0) lies 0.27 eV above the valence-band top and 1.95 eV below the conduction-band bottom. (0/−1) lies 0.79 eV above the valence-band top and 1.44 eV below the conduction-band bottom. (−1/−2) lies 1.34 eV above the valence-band top and 0.89 eV below the conduction-band bottom.", "Counting from the valence-band top, the study from r²SCAN's energies, in the same gap, has (0/−1) at 1.04 eV; (−1/−2) at 1.56 eV. Not all of that study's levels are settled.", "At a charge of −2, it has 4 C at 2.04 Å, where Si had 4 C at 1.89 Å. At a charge of −1, with one unpaired electron and 38% of the atoms' spin on one C, it has 4 C at 2.01 to 2.17 Å, where Si had 4 C at 1.89 Å. At a charge of 0, with two unpaired electrons and 55% of the atoms' spin on three C and one Zn, it has 4 C at 1.98 to 2.12 Å, where Si had 4 C at 1.89 Å. At a charge of +1, with three unpaired electrons and 58% of the atoms' spin on four C and one Zn, it has 4 C at 2.07 Å, where Si had 4 C at 1.89 Å.", "The defect's own relaxation in HSE06 gained 0.06 eV at +2, 0.01 eV at +1, 0.02 eV at 0, 0.07 eV at −1 and 0.01 eV at −2.", "At a charge of −2 the defect can capture a hole from the valence-band top, which frees 1.34 eV. The atoms then move, by 0.9 amu^½ Å in mass-weighted distance, and give 0.31 eV to phonons, so the emission peaks at 1.03 eV. Of that relaxation, 0.11 eV is the correction for the cell's size, mostly for the ions' polarisation beyond it. The motion and its forces are only those within the cell. By the forces that set off that motion, the phonons' mean energy is 66 meV, and so the Huang–Rhys factor is 4.7. That makes the band 0.33 eV wide at half its height in the cold, and 0.36 eV at 300 K. The two states' parabolas cross 0.87 eV up, which is the classical barrier to capture without light. Any error in HSE06's gap passes into these energies. Stiff modes rule the phonons' mean energy, so the Huang–Rhys factor is a lower bound. This hybrid's light, as it's calculated here, wasn't checked against measurement.", "The search can miss holes that are trapped on separate anions, and the hybrid was given a further start for them only where its notes say so, on one choice of atoms. So a state with several holes may lie lower than any here, by some tenths of an eV or more, which would move or add levels on the valence band's side."], "on DD-RSH-CAM": ["Our DFT code then relaxed the perfect cell and six of the defect's structures in DD-RSH-CAM, on the same lattice. The perfect cell's atoms hardly moved. The valence-band top is the perfect cell's highest level, moved by DD-RSH-CAM's step from its k-point to the true top, and the gap of 2.4 eV is DD-RSH-CAM's by our DFT code. DD-RSH-CAM's share of exact exchange falls from 100% at short range to 15% at long range, which is the inverse of the crystal's electronic permittivity, and is half way between at 0.3 Å.", "The study in r²SCAN doesn't give +1 as a stable charge. In the hybrid, our test of the orbitals doesn't show the last carriers there to be the band's own. They may still lie largely on the host's atoms, so that charge is less sure.", "At each structure's end our DFT code searched for a lower electronic state, with the net spin free. The atoms were held in that search, so it can miss a state that is lower only once they have moved. At a charge of +2 it found a state 0.28 eV lower, with a net moment of 2.0 μB, which isn't counted, since a carrier is in a band or a wide orbital there, which gains too much by exchange with itself in so small a cell.", "With r²SCAN, VASP also relaxed the states that are stable or nearly so in a larger supercell, of 144 atoms whose images lie 12.7 Å apart, and corrected them likewise. That changed their energies by +0.01 eV at 0, 0.00 eV at −1 and −0.06 eV at −2. DD-RSH-CAM wasn't run in that cell, and its energies at those charges are given the same changes. Any other charge takes the change of the nearest one that was repeated without a trapped carrier. Where its own hole is spread and not trapped, that state takes the change of the one without it.", "As the Fermi level rises through the gap, the defect's charge goes from +1 to 0, then −1, then −2. (+1/0) lies 0.48 eV above the valence-band top and 1.96 eV below the conduction-band bottom. (0/−1) lies 0.97 eV above the valence-band top and 1.47 eV below the conduction-band bottom. (−1/−2) lies 1.51 eV above the valence-band top and 0.93 eV below the conduction-band bottom.", "Counting from the valence-band top, the study from r²SCAN's energies, in HSE06's gap of 2.2 eV, has (0/−1) at 1.04 eV; (−1/−2) at 1.56 eV. That puts (0/−1) 1.18 eV and (−1/−2) 0.67 eV below HSE06's conduction-band bottom. Not all of that study's levels are settled.", "At a charge of −2, it has 4 C at 2.05 Å, where Si had 4 C at 1.89 Å. At a charge of −1, with one unpaired electron and 40% of the atoms' spin on one C, it has 4 C at 2.02 to 2.19 Å, where Si had 4 C at 1.89 Å. At a charge of 0, with two unpaired electrons and 56% of the atoms' spin on three C and one Zn, it has 4 C at 1.99 to 2.13 Å, where Si had 4 C at 1.89 Å. At a charge of +1, with three unpaired electrons and 59% of the atoms' spin on four C and one Zn, it has 4 C at 2.08 Å, where Si had 4 C at 1.89 Å.", "The defect's own relaxation in DD-RSH-CAM gained 0.11 eV at +2, 0.03 eV at +1, 0.04 eV at 0, 0.09 eV at −1 and 0.02 eV at −2.", "At a charge of 0 the defect can capture an electron from the conduction-band bottom, which frees 1.47 eV. The atoms then move, by 0.8 amu^½ Å in mass-weighted distance, and give 0.31 eV to phonons, so the emission peaks at 1.16 eV. Of that relaxation, 0.10 eV is the correction for the cell's size, mostly for the ions' polarisation beyond it. The motion and its forces are only those within the cell. By the forces that set off that motion, the phonons' mean energy is 67 meV, and so the Huang–Rhys factor is 4.7. That makes the band 0.34 eV wide at half its height in the cold, and 0.37 eV at 300 K. The two states' parabolas cross 1.1 eV up, which is the classical barrier to capture without light. Any error in DD-RSH-CAM's gap passes into these energies. Stiff modes rule the phonons' mean energy, so the Huang–Rhys factor is a lower bound. This hybrid's light, as it's calculated here, wasn't checked against measurement.", "The search can miss holes that are trapped on separate anions, and the hybrid was given a further start for them only where its notes say so, on one choice of atoms. So a state with several holes may lie lower than any here, by some tenths of an eV or more, which would move or add levels on the valence band's side."]}, "run_times": ["HSE06 single point, with a search for lower states, in our DFT code (72 atoms): 85 s on 8 vCPUs (AMD EPYC).", "HSE06 relaxation, with a search for lower states, in our DFT code, 7 runs (72 atoms): 34 to 797 s each on 8 vCPUs (AMD EPYC, Intel Xeon).", "HSE06 band edges of the host in our DFT code (2 atoms): 5 s on 16 vCPUs (AMD EPYC).", "DD-RSH-CAM single point, with a search for lower states, in our DFT code (72 atoms): 107 s on 8 vCPUs (AMD EPYC).", "DD-RSH-CAM relaxation, with a search for lower states, in our DFT code, 7 runs (72 atoms): 48 to 867 s each on 8 vCPUs (AMD EPYC, Intel Xeon).", "DD-RSH-CAM band edges of the host in our DFT code (2 atoms): 7 s on 16 vCPUs (AMD EPYC).", "HSE06 single point, with a search for lower states, in our DFT code (72 atoms): 12 s on one H200.", "DD-RSH-CAM single point, with a search for lower states, in our DFT code (72 atoms): 28 s on one H200.", "HSE06 single point of a reference in our DFT code, 2 runs (2 atoms): 7 to 23 s each on 8 vCPUs (AMD EPYC).", "r²SCAN single point, with a search for lower states, in our DFT code, 4 runs (72 atoms): 20 to 76 s each on 8 vCPUs (AMD EPYC, Intel Xeon).", "r²SCAN single point of a reference in our DFT code, 2 runs (2 atoms): 2 to 4 s each on 8 vCPUs (AMD EPYC)."]}